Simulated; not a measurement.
{"material": "amorphous Sr₀.₇Si₀.₃O₁.₃ on 4H-SiC", "family": "amorphous insulators on GaN and silicon carbide", "design": {"channel": "4H-SiC", "host": "Sr", "guest": "Si", "share": 0.3, "nitrogen": 0}, "what": "one cell of amorphous Sr₀.₇Si₀.₃O₁.₃", "formula": "Sr32O60Si14", "method": "Quenched from the melt with the learned potential PET-MAD, which also gave the vibrations, and relaxed with its cell in r²SCAN (our DFT code). The gap with vibrations is from one snapshot, so its difference from the gap at rest is noisy. A gap is at Γ. It passes over one filled level for every 20 anions, and up to as many empty ones that are spread over fewer than ten atoms. Our DFT code is version 0.2.0, and VASP is version 6.6.1, in our patched build r10. PET-MAD gives forces in two ways, as the gradient of its energy and by a quicker direct prediction, which needn't agree with it. This cell was quenched with the gradient, and the glasses in the method's own check against measurements with the direct forces. The optical permittivity is from r²SCAN in VASP.", "check_against_measurements": {"summary": "Barriers for holes were compared with 18 photoemission values from three groups, mostly of simple oxides on GaN. A change of insulator within one group's values was 0.63 eV off, against 1.03 eV for predicting no change, but among the metal oxides alone it was hardly better than predicting no change. Barriers for electrons failed the same check (1.6 eV off, no better than no change), and oxynitrides, the interface's own dipole and the other properties are unchecked.", "properties": {"barrier for holes": {"bar": "missed, with an error in a change of 0.63 eV, where 0.5 was allowed and predicting no change gives 1.03", "least_change_taken_as_resolved": "0.65 eV"}}, "failed": {"barrier for electrons": "an error in a change of 1.63 eV, against a bar of 0.50 and 1.60 for predicting no change"}}, "known_limit": "Against 12 measured cases on GaN and SiC, ten of this method's conduction edges were within about 0.8 eV, as often high as low. MgO's was about 3 eV too low, and that of an oxide of Al and Ti 1.5 eV too high. So a change in the barrier for electrons between insulators was no better than predicting none.", "caveats": ["By our own rule, a cell is partly crystallised if its cations' strongest Bragg peak is over half a perfect crystal's. Glassy ones have 0.15 to 0.4 of it, and some lie between.", "The hybrid's gaps of these glasses can miss those of real films by about 2 eV either way. Silica's is 9.9 eV against a measured 8.9 (Afanas'ev and Stesmans, 2000), and MgO's barriers on GaN are 2.3 eV for holes and 0.1 for electrons, against a measured 1.2 and 2.8 (Supardan and colleagues, 2019)."], "quench_ps": 13.8, "partly_crystallised": false, "density_g_cm3": 3.777, "optical_permittivity_zz": 2.801, "gap_ev": {"r2scan": 3.062, "hse06": 3.971, "dielectric_dependent_pbe0": 5.606, "dielectric_dependent_pbe0_with_vibrations": 5.399}, "cations": {"Si": {"anions_around": 4.0, "median_bond_angstrom": 1.627}, "Sr": {"anions_around": 5.719, "median_bond_angstrom": 2.545}}, "largest_force_left_ev_angstrom": 0.028, "structure_from_learned_potential": {"lattice_angstrom": [[12.246, 0.0, 0.0], [0.0, 12.246, 0.0], [0.0, 0.0, 12.246]], "sites_fractional": [["O", 0.4817, 0.8688, 0.8205], ["Si", 0.5535, 0.405, 0.5048], ["Sr", 0.8416, 0.837, 0.3707], ["Sr", 0.829, 0.5134, 0.5322], ["Si", 0.4185, 0.6105, 0.1734], ["Si", 0.514, 0.3991, 0.0751], ["O", 0.8655, 0.9875, 0.5097], ["O", 0.5877, 0.9728, 0.5919], ["O", 0.2216, 0.1594, 0.8507], ["O", 0.9666, 0.4525, 0.8677], ["O", 0.0472, 0.487, 0.5338], ["O", 0.6256, 0.5168, 0.5118], ["Sr", 0.3657, 0.4139, 0.3388], ["Sr", 0.7802, 0.7537, 0.6677], ["O", 0.1046, 0.1636, 0.4235], ["Sr", 0.6406, 0.9891, 0.7836], ["Si", 0.5627, 0.9852, 0.3037], ["Sr", 0.152, 0.5121, 0.1313], ["Si", 0.2135, 0.248, 0.7536], ["Si", 0.1551, 0.2484, 0.3387], ["O", 0.0108, 0.2575, 0.9511], ["O", 0.515, 0.1522, 0.7902], ["O", 0.6433, 0.4205, 0.0979], ["O", 0.7577, 0.7308, 0.228], ["O", 0.0845, 0.566, 0.3301], ["Si", 0.4746, 0.9531, 0.5269], ["Sr", 0.1172, 0.8417, 0.0911], ["O", 0.8719, 0.6991, 0.5052], ["O", 0.4888, 0.2719, 0.1067], ["Sr", 0.4897, 0.8463, 0.0303], ["O", 0.9731, 0.8408, 0.2244], ["O", 0.0221, 0.9879, 0.0015], ["Sr", 0.0581, 0.995, 0.3135], ["O", 0.6576, 0.9293, 0.9858], ["O", 0.4899, 0.0333, 0.4116], ["Sr", 0.4654, 0.6459, 0.5537], ["O", 0.5462, 0.3597, 0.3795], ["Sr", 0.917, 0.6379, 0.173], ["Sr", 0.1433, 0.1254, 0.0417], ["O", 0.3912, 0.0509, 0.0021], ["O", 0.4818, 0.9051, 0.2355], ["Sr", 0.8139, 0.8576, 0.077], ["O", 0.2509, 0.6645, 0.5764], ["Sr", 0.071, 0.7061, 0.485], ["Sr", 0.649, 0.2826, 0.2443], ["O", 0.6684, 0.9276, 0.3537], ["O", 0.7547, 0.18, 0.9249], ["O", 0.5899, 0.7187, 0.7007], ["O", 0.3132, 0.6408, 0.1002], ["Sr", 0.3994, 0.2429, 0.9183], ["Sr", 0.6682, 0.5946, 0.9836], ["O", 0.8626, 0.3741, 0.6843], ["O", 0.0746, 0.6574, 0.0529], ["O", 0.7537, 0.4425, 0.8593], ["O", 0.4229, 0.4362, 0.536], ["O", 0.5914, 0.0942, 0.2345], ["Sr", 0.4251, 0.2074, 0.6207], ["Sr", 0.827, 0.3378, 0.016], ["O", 0.8377, 0.9317, 0.7285], ["Si", 0.8747, 0.023, 0.6372], ["Sr", 0.3761, 0.0929, 0.1937], ["O", 0.1865, 0.6241, 0.775], ["O", 0.9569, 0.4332, 0.1545], ["O", 0.5283, 0.6707, 0.1349], ["Sr", 1.0, 0.6581, 0.8802], ["O", 0.3163, 0.3326, 0.7556], ["O", 0.789, 0.1263, 0.6555], ["O", 0.5064, 0.6761, 0.9044], ["O", 0.0648, 0.264, 0.2366], ["O", 0.842, 0.2636, 0.2254], ["O", 0.8654, 0.5855, 0.7301], ["Si", 0.0655, 0.3624, 0.8931], ["Sr", 0.605, 0.1057, 0.0238], ["Sr", 0.5937, 0.7319, 0.3085], ["Sr", 0.6878, 0.2717, 0.7579], ["O", 0.1019, 0.3262, 0.7654], ["O", 0.168, 0.416, 0.9544], ["O", 0.3817, 0.6915, 0.737], ["Sr", 0.3399, 0.993, 0.8101], ["O", 0.1645, 0.3744, 0.3963], ["O", 0.2159, 0.9777, 0.2023], ["O", 0.9511, 0.3915, 0.3692], ["O", 0.5977, 0.302, 0.5773], ["O", 0.1462, 0.8771, 0.436], ["Sr", 0.2257, 0.4712, 0.6344], ["Si", 0.8579, 0.4643, 0.7815], ["Si", 0.2505, 0.7153, 0.7011], ["Sr", 0.0043, 0.253, 0.5928], ["O", 0.2157, 0.8402, 0.7174], ["O", 0.4346, 0.4736, 0.1598], ["O", 0.4537, 0.831, 0.4791], ["O", 0.2733, 0.236, 0.2858], ["O", 0.4757, 0.4273, 0.9533], ["O", 0.3739, 0.0095, 0.5928], ["Si", 0.0619, 0.4626, 0.4061], ["Si", 0.9482, 0.3362, 0.242], ["O", 0.2067, 0.1995, 0.6321], ["O", 0.9959, 0.0693, 0.6695], ["Si", 0.4979, 0.7418, 0.7913], ["Sr", 0.3335, 0.5595, 0.9102], ["Sr", 0.1702, 0.9978, 0.5843], ["Sr", 0.9206, 0.0845, 0.8704], ["Sr", 0.692, 0.0943, 0.4857], ["Sr", 0.3081, 0.8328, 0.335], ["O", 0.8391, 0.6879, 0.9877], ["O", 0.3981, 0.6275, 0.3052]]}, "structure_after_r2scan": {"lattice_angstrom": [[12.342, -0.405, 0.648], [-0.405, 11.859, -0.073], [0.648, -0.073, 12.533]], "sites_fractional": [["O", 0.4895, 0.8697, 0.8173], ["Si", 0.5376, 0.4156, 0.5033], ["Sr", 0.8168, 0.8119, 0.3961], ["Sr", 0.7907, 0.4771, 0.5113], ["Si", 0.4241, 0.5975, 0.1631], ["Si", 0.5133, 0.3802, 0.0791], ["O", 0.8785, 0.9873, 0.4967], ["O", 0.571, 0.0246, 0.5446], ["O", 0.2213, 0.1527, 0.8597], ["O", 0.9718, 0.4518, 0.8639], ["O", 0.103, 0.4422, 0.5174], ["O", 0.6125, 0.5203, 0.4463], ["Sr", 0.3593, 0.4327, 0.3571], ["Sr", 0.7848, 0.7278, 0.7011], ["O", 0.0797, 0.1831, 0.4137], ["Sr", 0.6272, 0.9956, 0.7217], ["Si", 0.6019, 0.0256, 0.2701], ["Sr", 0.1532, 0.5077, 0.1386], ["Si", 0.226, 0.2464, 0.7661], ["Si", 0.1103, 0.239, 0.2993], ["O", 0.988, 0.255, 0.9507], ["O", 0.5039, 0.1437, 0.7727], ["O", 0.6433, 0.4057, 0.0854], ["O", 0.7422, 0.7167, 0.2517], ["O", 0.1501, 0.5905, 0.3591], ["Si", 0.4723, 0.9743, 0.4767], ["Sr", 0.1098, 0.8459, 0.1244], ["O", 0.8519, 0.6682, 0.5276], ["O", 0.4733, 0.2511, 0.1069], ["Sr", 0.5207, 0.8512, 0.007], ["O", 0.9593, 0.8436, 0.2533], ["O", 0.9938, 0.9691, 0.0129], ["Sr", 0.0611, 0.9698, 0.3686], ["O", 0.7055, 0.9419, 0.9711], ["O", 0.4948, 0.046, 0.3602], ["Sr", 0.4805, 0.6677, 0.5405], ["O", 0.5029, 0.3205, 0.4146], ["Sr", 0.8925, 0.6259, 0.1838], ["Sr", 0.0975, 0.1367, 0.0376], ["O", 0.3969, 0.0248, 0.0054], ["O", 0.5461, 0.9527, 0.177], ["Sr", 0.8223, 0.8664, 0.1047], ["O", 0.2631, 0.673, 0.5893], ["Sr", 0.0432, 0.6708, 0.5546], ["Sr", 0.6507, 0.3444, 0.27], ["O", 0.6881, 0.9542, 0.3249], ["O", 0.744, 0.1984, 0.9043], ["O", 0.5976, 0.7467, 0.6706], ["O", 0.3265, 0.5941, 0.0879], ["Sr", 0.4035, 0.2279, 0.922], ["Sr", 0.6698, 0.5921, 0.9809], ["O", 0.8846, 0.3971, 0.6701], ["O", 0.0709, 0.6551, 0.0819], ["O", 0.7678, 0.4739, 0.8372], ["O", 0.4176, 0.4639, 0.5458], ["O", 0.6576, 0.1457, 0.2272], ["Sr", 0.4404, 0.1966, 0.6045], ["Sr", 0.8185, 0.3519, 0.9978], ["O", 0.8165, 0.9273, 0.7063], ["Si", 0.8748, 0.0233, 0.6229], ["Sr", 0.3573, 0.0594, 0.1979], ["O", 0.1977, 0.6124, 0.7889], ["O", 0.8555, 0.4087, 0.1917], ["O", 0.5282, 0.6749, 0.1123], ["Sr", 0.0199, 0.6683, 0.9078], ["O", 0.3246, 0.3424, 0.7781], ["O", 0.7959, 0.1327, 0.6354], ["O", 0.538, 0.6686, 0.8731], ["O", 0.9968, 0.265, 0.2441], ["O", 0.8092, 0.3052, 0.3781], ["O", 0.9336, 0.6115, 0.7375], ["Si", 0.0598, 0.3601, 0.8942], ["Sr", 0.6138, 0.109, 0.0324], ["Sr", 0.5706, 0.7683, 0.2782], ["Sr", 0.6941, 0.2853, 0.748], ["O", 0.1128, 0.3194, 0.7735], ["O", 0.1519, 0.4136, 0.964], ["O", 0.3941, 0.6864, 0.7356], ["Sr", 0.3435, 0.9864, 0.8333], ["O", 0.1658, 0.373, 0.3159], ["O", 0.2278, 0.9111, 0.2563], ["O", 0.9729, 0.4538, 0.3559], ["O", 0.6028, 0.3573, 0.5918], ["O", 0.1146, 0.8491, 0.4977], ["Sr", 0.2401, 0.4669, 0.6469], ["Si", 0.8879, 0.4843, 0.7704], ["Si", 0.2639, 0.711, 0.7149], ["Sr", 0.0187, 0.2547, 0.5989], ["O", 0.231, 0.8365, 0.7474], ["O", 0.4549, 0.4611, 0.1767], ["O", 0.4661, 0.84, 0.4468], ["O", 0.1851, 0.1745, 0.2104], ["O", 0.4802, 0.4171, 0.9647], ["O", 0.3596, 0.0123, 0.5387], ["Si", 0.0983, 0.469, 0.3934], ["Si", 0.9046, 0.3524, 0.2897], ["O", 0.2312, 0.1986, 0.6452], ["O", 0.9923, 0.0625, 0.6639], ["Si", 0.5102, 0.7434, 0.7757], ["Sr", 0.3483, 0.5316, 0.8972], ["Sr", 0.1738, 0.9812, 0.622], ["Sr", 0.8701, 0.045, 0.8793], ["Sr", 0.7409, 0.114, 0.447], ["Sr", 0.2681, 0.7773, 0.3846], ["O", 0.8438, 0.6801, 0.0094], ["O", 0.3963, 0.6298, 0.2899]]}, "run_times": ["r²SCAN and HSE06 on the channel's crystal in our DFT code (8 atoms): 8 s on 16 vCPUs (Intel Xeon).", "melt and quench of the insulator on the channel with PET-MAD, 10 runs (279 atoms): 825 to 1,529 s each on 16 vCPUs (AMD EPYC, Intel Xeon).", "r²SCAN relaxation of the stack in our DFT code, 10 runs (375 atoms): 237 to 574 s each on 16 vCPUs (Intel Xeon).", "melt, quench and vibrations of the glass with PET-MAD, on its energy's gradient, 6 runs (106 atoms): 2,519 to 3,505 s each on 4 vCPUs (AMD EPYC).", "r²SCAN relaxation of the glass in our DFT code, 6 runs (106 atoms): 272 to 932 s each on 16 vCPUs (AMD EPYC, Intel Xeon).", "levels of the glass in our DFT code, once with HSE06 and twice with dielectric-dependent PBE0, 6 runs (106 atoms): 210 to 1,200 s each on 16 vCPUs (AMD EPYC, Intel Xeon)."]}